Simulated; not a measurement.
{"series": "Crystals of M(C11H20NO2)3 (C11H20NO2 is COCCN=C(C)C=C([O-])C(C)(C)C)", "what_changes": "the metal M, or the crystal's form", "about": "These values are gathered from the members' own records, and the series may have further members that aren't given here. A pair of members is compared in the methods that have both. The methods disagree on it if two put it in opposite orders, each by more than any stated margin, and it's otherwise too close to tell if one is within that margin. Signs are counted likewise. A percentage is null where the mean size is within the margin. Agreement between methods doesn't show that they're right.", "quantities": [{"quantity": "the static energy of sublimation, in kJ/mol", "methods_and_checks": ["Plane-wave PAW DFT in VASP 6.6.1, at 520 eV, without spin–orbit coupling. rev-vdW-DF2 relaxed the crystal, with its cell and in its starting symmetry unless a mode at Γ proved clearly unstable, and the free molecule. r²SCAN-D4, r²SCAN+rVV10 and, in all but the dearest crystals, PBE0-D4 are single points on those structures. The compound is taken to stay this crystal and to evaporate whole: melting, other crystal forms, the loss of a ligand and decomposition weren't calculated, so a value doesn't show that it can be sublimed. In a check against measurements, rev-vdW-DF2 met our marks for enthalpies and temperatures, but missed our mark for changes between like compounds. They're mostly halides, carbonyls, cyclopentadienyls and β-diketonates, with no amide or alkoxide. Some vibrations, single points and gases' shapes were redone after its first scores. On 69 measured crystals the enthalpy's mean error was 13% in rev-vdW-DF2, 13% in r²SCAN-D4, 19% in r²SCAN+rVV10 and 11% in PBE0-D4, with biases of +8%, +3%, +17% and +3%. Part of that is the measurements', as two of one compound differ by 13% on average, in the 39 that have several. In rev-vdW-DF2 the change between 92 like pairs was off by 14 kJ/mol (81% of its mean size), with the right sign in 40 of the 53 changes of 10 kJ/mol or more. On 29, the kelvins at which a measured pressure is reached were off by 8%, 12%, 8% and 12%, in that order of methods, and the pressures by a mean 1.0, 1.6, 1.0 and 1.7 powers of ten. For the 16 metal-organics, hypothetical packings included, log10 of the calculated pressure over the measured one averaged +1.2, +1.9, +0.1 and +2.4, and 9 M(acac)3's entropies of sublimation were 12 to 20% too high, which r²SCAN+rVV10's high enthalpies offset. Hypothetical packings were off by 24% in 25 enthalpies and 15% in 6 temperatures, in rev-vdW-DF2. The worst temperature, ZrBr4's, was off by -44%."], "members": [{"member": "Sc(C11H20NO2)3 in P-1, hypothetical, packed as its analogue in COD 4318579", "rev-vdW-DF2": 180.8, "r²SCAN-D4": 156.6, "r²SCAN+rVV10": 189.3, "PBE0-D4": 142.0}, {"member": "Y(C11H20NO2)3 in P-1, hypothetical, packed as its analogue in COD 4318579", "rev-vdW-DF2": 185.4, "r²SCAN-D4": 160.0, "r²SCAN+rVV10": 192.0, "PBE0-D4": 146.3}, {"member": "La(C11H20NO2)3 in P2_1/c, hypothetical, packed as its analogue in COD 4318576", "rev-vdW-DF2": 170.4, "r²SCAN-D4": 145.6, "r²SCAN+rVV10": 172.5}, {"member": "Gd(C11H20NO2)3 in P2_1/c, COD 4318576", "rev-vdW-DF2": 181.0, "r²SCAN-D4": 157.3, "r²SCAN+rVV10": 187.5}, {"member": "Er(C11H20NO2)3 in P-1, COD 4318579", "rev-vdW-DF2": 186.4, "r²SCAN-D4": 160.9, "r²SCAN+rVV10": 193.6, "PBE0-D4": 146.7}, {"member": "Lu(C11H20NO2)3 in P-1, hypothetical, packed as its analogue in COD 4318579", "rev-vdW-DF2": 186.5, "r²SCAN-D4": 160.4, "r²SCAN+rVV10": 193.6, "PBE0-D4": 147.2}], "agreement": {"margin": 2.0, "all methods": {"on_each_member's_sign": {"agree": 6, "disagree": 0}, "on_each_pair's_order": {"agree": 11, "disagree": 0, "too_close_to_tell": 4}}, "r²SCAN-D4 against rev-vdW-DF2": {"on_each_member's_sign": {"agree": 6, "disagree": 0}, "on_each_pair's_order": {"agree": 11, "disagree": 0, "too_close_to_tell": 4}, "mean_difference": -25.0, "mean_absolute_difference_as_percent_of_the_mean_size": 13.7, "mean_absolute_difference_in_changes_between_members_as_percent_of_their_mean_size": 16.2}, "r²SCAN+rVV10 against rev-vdW-DF2": {"on_each_member's_sign": {"agree": 6, "disagree": 0}, "on_each_pair's_order": {"agree": 11, "disagree": 0, "too_close_to_tell": 4}, "mean_difference": 6.33, "mean_absolute_difference_as_percent_of_the_mean_size": 3.5, "mean_absolute_difference_in_changes_between_members_as_percent_of_their_mean_size": 34.0}, "PBE0-D4 against rev-vdW-DF2": {"on_each_member's_sign": {"agree": 4, "disagree": 0}, "on_each_pair's_order": {"agree": 3, "disagree": 0, "too_close_to_tell": 3}, "mean_difference": -39.2, "mean_absolute_difference_as_percent_of_the_mean_size": 21.2, "mean_absolute_difference_in_changes_between_members_as_percent_of_their_mean_size": 16.0}}}]}